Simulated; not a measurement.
{"film": "amorphous Ga–Zn oxide (Ga:Zn = 1:5)", "defect": "an oxygen vacancy", "method": "Plane-wave PAW DFT in VASP 6.6.1, with the potentials In_d, Ga_d_GW, Zn, O and H, at 450 eV, in a periodic amorphous cell of about 72 metal atoms, made self-consistent at the one k-point (¼, ¼, ¼). Each run begins with a rough one in PBEsol, which in a charged cell gives a BRMIX warning, as it starts from neutral atoms. Every run is a single point at a structure that r²SCAN relaxed in our DFT code, in a cell that a learned potential had quenched. A defect's structure is a minimum from a search about one site. It needn't be the lowest there, nor its charge the stable one. The cell has one defect for about 100 O, and a uniform background cancels any charge. Its O are matched to the perfect film's by the least movement, which also names any vacant site, and a distance from the defect is from the nearest of that site and its H. r²SCAN and LAK are meta-GGAs, and HSE06 is a screened hybrid. A quadrupole coupling, as NMR sees it, is C_Q = eQV_zz/h, where V_zz is the largest principal value in size of the electric field gradient at the nucleus, with the atoms at rest and no spin. η is that tensor's asymmetry, from 0 to 1, and near 1 the sign of C_Q means little. Q is 2.85783 for ²H, −25.58 for ¹⁷O, 772 for ¹¹⁵In, 107 for ⁷¹Ga and 122 for ⁶⁷Zn, in mb (Pyykkö, Mol. Phys. 116, 1328, 2018), the last good to 8%. The cores are frozen, so their polarisation is left out. The atoms described are any H, any hydroxyl's O, the nearest metal to any H on metal and, where electrons are trapped, the nearby metal or pair of metals whose spheres gain most s electrons in r²SCAN. Beside an H, those must also match the metals that hold the electrons in our DFT code. If that leaves no O or no metal, the most changed one is added, which is that within 4 Å whose 1s level the defect moves most, up or down. In, Ga and Zn count as bonded to O within 2.65, 2.35 and 2.5 Å, and to H within 2.45, 2.2 and 2.25, and H to O within 1.3. Sites with no such form, which can be most of them, give no value. Two sites that lead to one form count once, and a quantity is over those that have it in all its methods.", "film's_making": "The film is modelled by 7 cubic, periodic and stoichiometric cells of 150 atoms, with no surface and no hydrogen of their own. A learned potential cooled each from a melt, at 30 K/ps from 1,900 to 700 K, at no pressure. Most compositions were cooled more slowly, but those like this one then tend to crystallise. 1 more of this film's cells was dropped for beginning to crystallise. r²SCAN relaxed the cells to zero pressure, though a cube keeps a shear stress of about 1 GPa, and aged them: it put a vacancy (neutral, and +2) or a proton at each O, or a hydride beside each metal atom, relaxed, undid that and relaxed again, and kept any form that was over 0.04 eV lower with no O–O or metal–metal bond. A wider search can still find lower ones. A sputtered or ALD film isn't made so, and its structure may differ.", "known_errors": "Against PySCF's r²SCAN with all electrons in 11 small molecules, the gradients at In, Ga and Zn were on average 10 to 12% too small with the usual potentials, and 2 to 4% with semicore ones, which free the next s and p shells. With either they were about 4% too small at O, and 3% too large at H. In four cells of amorphous InGaZnO₄, semicore potentials raised In's by 10%, Ga's by 9% and Zn's by 4%. No value here is corrected for that. In five defects' cells with the usual potentials, a cutoff of 600 eV or four k-points moved an element's in r²SCAN by under 1% on average. No larger cell was tried, and no second code has repeated a film.", "lab_check": "Against seven measured couplings of Zn, Ga and O in crystalline oxides and hydroxides, r²SCAN's median miss was 20%, which misses our bar of 15%, LAK's 20% and HSE06's 18%. r²SCAN's were 20 to 26% too small at three Ga, 43% at the one Zn, and up to 17% too large at three O. With semicore potentials, which we tried afterwards, its median miss was 18%. We found none at In or H, or in a film.", "summary_of": "Quadrupole couplings", "density_g/cm³": 5.27, "cells": 7, "the size of ¹⁷O's C_Q at the most changed O within 4 Å at charge +2, in MHz": {"values": 29, "how_many_of_those_are_of_a_form_that": {"leaves a lasting rearrangement of the film": 12, "lies over another that a wider search found at its site": 4}, "mean": {"r²SCAN": 3.17, "LAK": 2.99, "HSE06": 3.28}, "standard_deviation": {"r²SCAN": 1.23, "LAK": 1.16, "HSE06": 1.26}, "least": {"r²SCAN": 0.85, "LAK": 0.76, "HSE06": 0.9}, "most": {"r²SCAN": 5.46, "LAK": 5.18, "HSE06": 5.62}, "mean_by_the_atom's_neighbours,_or_for_a_hydroxyl's_H_by_its_O's": {"GaZn2 (5 values)": {"r²SCAN": 4.66, "LAK": 4.41, "HSE06": 4.8}, "GaZn3 (12 values)": {"r²SCAN": 2.93, "LAK": 2.78, "HSE06": 3.03}, "Zn3 (3 values)": {"r²SCAN": 3.49, "LAK": 3.18, "HSE06": 3.64}, "Zn4 (7 values)": {"r²SCAN": 2.08, "LAK": 1.98, "HSE06": 2.14}}}, "the size of ¹⁷O's C_Q at the most changed O within 4 Å at charge 0, in MHz": {"values": 28, "how_many_of_those_are_of_a_form_that": {"leaves a lasting rearrangement of the film": 2}, "mean": {"r²SCAN": 3.42, "LAK": 3.22, "HSE06": 3.54}, "standard_deviation": {"r²SCAN": 0.99, "LAK": 0.89, "HSE06": 1.03}, "least": {"HSE06": 1.73}, "mean_by_the_atom's_neighbours,_or_for_a_hydroxyl's_H_by_its_O's": {"GaZn2 (8 values)": {"r²SCAN": 4.24, "LAK": 3.95, "HSE06": 4.42}, "GaZn3 (6 values)": {"r²SCAN": 3.05, "LAK": 2.88, "HSE06": 3.17}, "Zn3 (3 values)": {"r²SCAN": 4.09, "LAK": 3.75, "HSE06": 4.25}, "Zn4 (9 values)": {"r²SCAN": 2.77, "LAK": 2.66, "HSE06": 2.83}}}, "the size of ⁶⁷Zn's C_Q at a metal with a share of the trapped electrons at charge 0, in MHz": {"values": 33, "how_many_of_those_are_of_a_form_that": {"leaves a lasting rearrangement of the film": 4}, "mean": {"r²SCAN": 21.8, "LAK": 22.5, "HSE06": 22.9}, "standard_deviation": {"r²SCAN": 10.1, "LAK": 10.1, "HSE06": 10.2}, "most": {"r²SCAN": 47.4, "LAK": 48.2, "HSE06": 48.7}, "mean_by_the_atom's_neighbours,_or_for_a_hydroxyl's_H_by_its_O's": {"2 O (6 values)": {"r²SCAN": 40.6, "LAK": 41.3, "HSE06": 41.9}, "3 O (27 values)": {"r²SCAN": 17.6, "LAK": 18.3, "HSE06": 18.7}}}, "the size of ⁶⁷Zn's C_Q at the most changed metal within 4 Å at charge +2, in MHz": {"values": 25, "how_many_of_those_are_of_a_form_that": {"leaves a lasting rearrangement of the film": 11, "lies over another that a wider search found at its site": 4}, "mean": {"r²SCAN": 48.7, "LAK": 49.2, "HSE06": 50.0}, "standard_deviation": {"LAK": 10.6, "HSE06": 11.3}, "least": {"r²SCAN": 17.0, "LAK": 17.1, "HSE06": 17.8}, "most": {"r²SCAN": 63.3, "LAK": 61.8, "HSE06": 68.4}, "mean_by_the_atom's_neighbours,_or_for_a_hydroxyl's_H_by_its_O's": {"3 O (18 values)": {"r²SCAN": 52.2, "LAK": 52.9, "HSE06": 53.2}, "4 O (5 values)": {"r²SCAN": 30.5, "LAK": 31.0, "HSE06": 31.3}}}, "the size of ⁷¹Ga's C_Q at a metal with a share of the trapped electrons at charge 0, in MHz": {"values": 17, "mean": {"r²SCAN": 17.6, "LAK": 18.6, "HSE06": 18.6}, "standard_deviation": {"r²SCAN": 5.5, "HSE06": 5.7}, "least": {"LAK": 9.8, "HSE06": 9.4}, "most": {"r²SCAN": 29.9, "LAK": 30.7, "HSE06": 31.2}}, "the size of ⁷¹Ga's C_Q at the most changed metal within 4 Å at charge +2, in MHz": {"values": 4, "how_many_of_those_are_of_a_form_that": {"leaves a lasting rearrangement of the film": 1}, "mean": {"r²SCAN": 52.9, "LAK": 52.9, "HSE06": 55.2}, "standard_deviation": {"r²SCAN": 19.6, "LAK": 19.6, "HSE06": 20.4}, "least": {"r²SCAN": 23.7, "LAK": 23.6, "HSE06": 24.6}, "most": {"r²SCAN": 64.9, "LAK": 64.8, "HSE06": 67.5}}}